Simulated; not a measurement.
{"formula": "Mn2TaO5", "space_group": "Cmcm", "property": "electric field gradients and quadrupole couplings", "method": {"name": "r²SCAN+U (U = 1.7 eV on Mn)", "program": "dft", "known_error": "In our tests on 74 crystals, none a known magnet or with a U, 83 quadrupole couplings lay typically 10% from the measured ones, but small ones can be far off, and in four salts with nearly degenerate d orbitals Fe's Mössbauer splittings were mostly 1.6 to 3 times too large."}, "notes": ["The gradients are for atoms at rest. Vzz is the tensor's principal value of largest size. A coupling is the size of eQVzz/h, for the isotope's tabulated quadrupole moment Q (Stone, IAEA, INDC(NDS)-0833, 2021). A site's number counts its element's sites in the structure's order.", "Spin–orbit coupling is left out, which can move the gradients at and beside Ta. In our tests it moved some heavy elements' by next to nothing, and Bi's in Bi₂Se₃ by over half.", "The gradients are those of the magnetic state, whose order, uneven filling of the orbitals or slight distortion can give a site a gradient or an asymmetry that the structure's symmetry forbids. Where it makes a site's atoms differ, the largest is given. An NQR line leaves out the hyperfine field of that order, which would split it.", "The remaining notes are on the crystal's structure and ground state.", "r²SCAN+U can choose the wrong magnetic order, or give one to a crystal that really has none."], "caution": "Some of these results are doubtful; see the notes after them.", "structure": {"cell": {"a": 3.813, "b": 10.196, "c": 10.484}, "sites": [["Mn", "8f", 0, 0.1443, 0.0547], ["Ta", "4c", 0, 0.8346, 0.25], ["O", "4c", 0, 0.2838, 0.25], ["O", "8f", 0, 0.0349, 0.623], ["O", "8f", 0, 0.292, 0.5842]], "relaxed_in": "r²SCAN+U (U = 1.7 eV on Mn)", "starting_structure": "a calculated one from the Alexandria database"}, "values": {"sites": {"Mn": {"Vzz_1e21_V_per_m2": 3.15, "asymmetry": 0.33, "Vzz_axis": "along c", "isotope": "55Mn", "quadrupole_coupling_size_MHz": 25.1, "highest_NQR_line_MHz": 7.39}, "Ta": {"Vzz_1e21_V_per_m2": 8.42, "asymmetry": 0.68, "isotope": "181Ta", "quadrupole_coupling_size_MHz": 645, "highest_NQR_line_MHz": 131}, "O1": {"Vzz_1e21_V_per_m2": 3.26, "asymmetry": 0.18, "isotope": "17O", "quadrupole_coupling_size_MHz": 2.02, "highest_NQR_line_MHz": 0.601}, "O2": {"Vzz_1e21_V_per_m2": 2.28, "asymmetry": 0.06, "isotope": "17O", "quadrupole_coupling_size_MHz": 1.41, "highest_NQR_line_MHz": 0.423}, "O3": {"Vzz_1e21_V_per_m2": -1.91, "asymmetry": 0.46, "isotope": "17O", "quadrupole_coupling_size_MHz": 1.18, "highest_NQR_line_MHz": 0.341}}}, "ground_state": {"method": "r²SCAN+U", "program": "dft", "energy_above_hull_meV_per_atom": 88, "magnetic_order": "ferromagnetic", "kind_of_order_is_decided_in_this_method": false}, "notes_on_the_results": {"notes": ["By Löwdin's projections, Mn's d orbitals hold 5.11 electrons, and dxy + dx²−y² − (dxz + dyz)/2 − dz² is −0.03, with z along the axis of Vzz. These counts move charge from anions to cations, so they compare only between sites with like neighbours, and to about 0.03 electron. A positive imbalance makes Vzz more positive, but uneven p orbitals, which aren't counted, often outweigh it.", "At Ta, O1, O2 and O3, a coarser mesh of k-points may change the gradient by up to a quarter, or by 0.04 × 10²¹ V/m² where it is small.", "The remaining notes are on the crystal's structure and ground state.", "The electrons with a U may settle in several states, and this is the lowest that a search found in this cell.", "The crystal comes out as a metal with its U, which suits insulators: a U favours moments, and an order of charges or orbitals that would open a gap can be missed."]}, "run_times": {"this_property": ["r²SCAN+U single point with electric field gradients, 2 runs (16 atoms, spin-polarised): 32 s (450 k-points) and 69 s (882 k-points) on 16 vCPUs (AMD EPYC).", "r²SCAN+U single point (16 atoms, 480 k-points, spin-polarised): 45 s on 16 vCPUs (AMD EPYC).", "Together these used 39 vCPU-minutes."]}}